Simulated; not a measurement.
{"formula": "ScI2Cl", "space_group": "C2/m", "property": "band gap", "method": {"name": "HSE06, without phonons or spin–orbit coupling, but for the values that name the coupling", "program": "dft", "known_error": "In our tests on 150 semiconductors to which it gave 1 to 4 eV, HSE06 missed the measured gap by 0.3 eV on average, and was up to about 1 eV too narrow in ionic ones."}, "notes": ["The change that spin–orbit coupling makes to the gap is from HSE06 made self-consistent with it.", "In our tests on 16 gaps under 4 eV, HSE06 with the coupling was 0.2 eV narrower than measured on average, and it can be 1 eV narrower in an ionic crystal.", "Coordinates of k are in the reciprocal axes of the conventional cell."], "structure": {"cell": {"a": 7.13, "b": 11.706, "c": 7.163, "beta": 108.24}, "sites": [["Sc", "4g", 0, 0.1588, 0], ["I", "8j", 0.2488, 0.1716, 0.7532], ["Cl", "4i", 0.1934, 0, 0.2057]], "relaxed_in": "r²SCAN+rVV10", "starting_structure": "a calculated one, made by putting other elements into a structure from the Materials Project or the Crystallography Open Database and relaxing it with the learned potential PET-OMat"}, "values": {"band_gap_eV": 3.07, "gap_type": "direct", "valence_top_at": "zone-boundary point k = (0, 1, 0)", "conduction_bottom_at": "zone-boundary point k = (0, 1, 0)", "least_direct_gap_eV": 3.07, "band_gap_with_spin_orbit_eV": 2.92, "least_direct_gap_with_spin_orbit_eV": 2.92}, "ground_state": {"method": "r²SCAN+rVV10", "program": "dft", "energy_above_hull_meV_per_atom": 21, "band_gap_eV": 2.29, "band_gap_with_spin_orbit_eV": 2.17, "magnetic_order": "none"}, "run_times": {"this_property": ["HSE06 single point with band energies, 2 runs (8 atoms): 9 s (18 k-points, bands at 1 k-point) and 16 s (36 k-points, bands at 4 k-points) on 16 vCPUs.", "HSE06+SOC single point with band energies (8 atoms, 18 k-points, bands at 1 k-point): 53 s on 16 vCPUs (AMD EPYC).", "Together these used 21 vCPU-minutes."]}}